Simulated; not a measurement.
{"formula": "CaAg2Ge", "space_group": "Cm", "property": "plasma frequency and Fermi velocity", "method": {"name": "r²SCAN", "program": "The DFT code and BoltzTraP2 26.3.1", "known_error": "In our tests on 28 metals, its plasma frequencies missed the measured ones by 13% in the median and were mostly too high, most of all in the magnets Fe and FeSn, at 1.7 and 2.6 times the measured."}, "notes": ["BoltzTraP2 interpolated the bands from 896 irreducible k-points. The sums over the Fermi surface are at 300 K, without spin–orbit coupling. The plasma frequency is Drude's, unscreened. All electrons are taken to have one mean free path λ, which isn't calculated. Correlations that make electrons heavier are left out."], "values": {"plasma_frequency_eV": 3.17, "rms_fermi_velocity_1e5_m_per_s": 4.88, "resistivity_times_mean_free_path_1e-16_ohm_m2": 25.7, "lowest_plasma_frequency_eV": 2.51, "highest_plasma_frequency_eV": 4.06, "resistivity_times_mean_free_path_along_best_axis_1e-16_ohm_m2": 16.3, "resistivity_times_mean_free_path_along_worst_axis_1e-16_ohm_m2": 39.4}, "structure": {"cell": {"a": 10.362, "b": 4.486, "c": 7.177, "beta": 92.03}, "sites": [["Ca", "2a", 0, 0, 0], ["Ca", "2a", 0.1591, 0, 0.5217], ["Ag", "2a", 0.2863, 0, 0.983], ["Ag", "2a", 0.443, 0, 0.2997], ["Ag", "2a", 0.4675, 0, 0.6838], ["Ag", "2a", 0.7233, 0, 0.2219], ["Ge", "2a", 0.6996, 0, 0.8333], ["Ge", "2a", 0.8611, 0, 0.556]], "relaxed_in": "r²SCAN", "starting_structure": "a calculated one from the Alexandria database"}, "ground_state": {"method": "r²SCAN", "program": "dft", "energy_above_hull_meV_per_atom": 94, "magnetic_order": "none"}, "notes_on_the_results": {"notes": ["The plasma frequency is 4.06 eV along b, 2.71 at 16° from [101] and 2.51 at 4° from [10−1], with a root mean square of 3.17. On their own k-mesh, these sums have 0.34 states per eV and atom at the Fermi level.", "The resistivity times λ is 16.3 × 10⁻¹⁶ Ω m² along b, 33.1 at 6° from [101] and 39.4 at 26° from [10−1], with a harmonic mean of 25.7."]}, "run_times": {"this_property": ["r²SCAN single point with band energies, 5 runs (8 atoms, 288 k-points): from 9 s (bands at 148 k-points) to 35 s (bands at 896 k-points) on 16 vCPUs, summing to 1.8 min.", "BoltzTraP2, band interpolation and Boltzmann transport, 3 runs (8 atoms, 4 bands): from 3 s (148 irreducible k-points) to 7 s (896 irreducible k-points) on 4 vCPUs (AMD EPYC), summing to 13 s.", "Together these used 29 vCPU-minutes."]}}